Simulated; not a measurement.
{"formula": "NaCrZr2F11", "space_group": "C2/m", "property": "orbital make-up of the electronic states", "method": {"name": "r²SCAN+U (U = 1 eV on Cr), with Löwdin's projections of the states", "program": "our DFT code", "known_error": "In our tests on eleven compounds of Cr to Ni, VASP's U, which acts on other orbitals than our DFT code's, gave the d states 1 to 9 points more of the valence edge, in one made the lowest empty state another band's, and moved the d states' centre up by up to 0.4 eV and the anion's p down by up to 0.6 in the five where those were compared, while another choice of orbitals often changes a share by 10 to 60% of itself."}, "notes": ["Our DFT code projects the states on free atoms' orbitals, made orthogonal by Löwdin's method, and our own script averages over energy, so counts and shares are approximate.", "A shell's centre is the mean energy of the middle 80% of its filled states, over all its element's atoms, and its marks are the means around their 10% and 90% points. Its count includes its share of the bonds, so a formally empty shell has one too.", "What a shell has below the lowest energy that is counted, as in the 2s bands of N, O and F, is left out, so its count can be short.", "Energies are from the valence-band top, and states are counted down to −12 eV. A shell may have gaps between its marks, so its centre is a mean and needn't be a level. Weight in a distant band can pull a mark far out, and the centre too.", "The U lowers the filled states of the shell that it acts on and raises the empty ones, so these figures depend on its size.", "The shares of the highest filled and the lowest empty state are means over any states that are degenerate with them. Those within 0.3 eV can differ, since a flatter band nearby can outweigh that state.", "The rest of the states lies in shells that aren't named, such as most elements' outer s, or in no orbital, as between the atoms. Most metals' empty p shells aren't projected on, so their neighbours' counts and shares take in part of that weight.", "The remaining notes are on the crystal's structure and ground state.", "In our tests on five chlorides and bromides, the gap in r²SCAN with a U was up to 1.5 eV too narrow. We have tested no fluoride, whose gap may be several eV too narrow.", "r²SCAN+U can choose the wrong magnetic order, or give one to a crystal that really has none."], "caution": "The crystal's structure or ground state is in some doubt; see the notes after the results.", "structure": {"cell": {"a": 9.12, "b": 6.821, "c": 7.86, "beta": 116.66}, "sites": [["Na", "2a", 0, 0, 0], ["Cr", "2c", 0, 0, 0.5], ["Zr", "4i", 0.4929, 0, 0.7653], ["F", "2d", 0, 0.5, 0.5], ["F", "4g", 0, 0.3307, 0], ["F", "4i", 0.2413, 0, 0.6529], ["F", "4i", 0.2679, 0, 0.1078], ["F", "8j", 0.0245, 0.2113, 0.3096]], "relaxed_in": "r²SCAN+U (U = 1 eV on Cr)", "starting_structure": "a calculated one from the Open Quantum Materials Database"}, "values": {"filled_shells": {"Cr 3d": {"electrons_per_atom": 4.2, "centre_eV": -1.81, "lower_mark_eV": -6.8, "upper_mark_eV": 0.0}, "Zr 4d": {"electrons_per_atom": 1.5, "centre_eV": -7.65, "lower_mark_eV": -8.7, "upper_mark_eV": -6.2}, "F 2p": {"electrons_per_atom": 5.6, "centre_eV": -6.52, "lower_mark_eV": -8.2, "upper_mark_eV": -5.4}}, "shares_within_0.3_eV_of_the_valence_band_top_percent": {"Cr 3d": 82, "F 2p": 11, "Zr 4d": 2, "the rest": 5}, "shares_within_0.3_eV_of_the_conduction_band_bottom_percent": {"Zr 4d": 56, "Cr 3d": 30, "F 2p": 9, "the rest": 5}, "shares_of_the_highest_filled_state_percent": {"Cr 3d": 81, "F 2p": 11, "Zr 4d": 2, "the rest": 5}, "shares_of_the_lowest_empty_state_percent": {"Cr 3d": 49, "Zr 4d": 39, "F 2p": 7, "the rest": 5}}, "ground_state": {"method": "r²SCAN+U", "program": "our DFT code", "energy_above_hull_meV_per_atom": 14, "magnetic_order": "antiferromagnetic"}, "notes_on_the_results": {"notes": ["The remaining notes are on the crystal's structure and ground state.", "The lowest calculated mixture of competing phases rests on the fitted energy of Cr, with which that metal's compounds are usually off by 0.1 eV for each of its atoms, and seldom by over 0.3. Alloys and other metal-rich compounds of Cr are left out in r²SCAN+U, and one of them might lower the mixture.", "The electrons with a U may settle in several states, and this is the lowest that a search found in this cell."]}, "run_times": {"this_property": ["Our DFT code, r²SCAN+U single point with density of states (30 atoms, 60 k-points, 480-point k-mesh for the density of states, spin-polarised): 6.5 min on 16 vCPUs (Intel Xeon)."]}}